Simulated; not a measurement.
{"formula": "Li", "space_group": "Im-3m", "property": "relaxed structure and ground state", "method": {"name": "LAK", "program": "VASP 6.6.1", "in_general": "The crystal is relaxed with density functional theory in VASP, a plane-wave PAW code, using LAK, a meta-GGA functional, with spin. DFT starts from a learned potential's guess (PET-MAD or PET-OMat) where that lies near the starting structure, and from the starting structure too where the guess goes far. A few collinear magnetic orders are tried wherever a moment survives, and the relaxation keeps the starting symmetry unless such an order lowers it. All this is at 0 K, for perfectly ordered crystals, without zero-point energy, spin–orbit coupling, a Hubbard U or long-range dispersion forces. VASP gives the energies, forces and stresses, and our own optimiser moves the atoms and the cell, with the stress corrected for the finite cutoff."}, "values": {"volume_Å3_per_atom": 20.91, "density_g_per_cm3": 0.55, "formation_energy_eV_per_atom": 0.0, "band_gap_eV": 0.0, "magnetic_order": "none"}, "structure": {"cell": {"a": 3.471}, "sites": [["Li", "2a", 0, 0, 0]], "relaxed_in": "LAK", "starting_structure": "a measured one from the Crystallography Open Database", "before_relaxation": {"space_group": "Im-3m", "cell": {"a": 3.509}, "sites": [["Li", "2a", 0, 0, 0]]}}, "measured": ["Measured at 293 K: a = 3.509 Å (Covington and Montgomery, The Journal of Chemical Physics, 1957; COD 9012448). The relaxed volume is 3.2% smaller."], "notes_on_the_results": {"notes": ["Relaxed Li: space group Im-3m, 1 atom in the primitive cell, 20.91 Å³ per atom, 0.55 g/cm³", "Neighbours: Li has 8 Li at 3.01 Å [cube].", "Formation energy: 0.000 eV per atom, from bcc Li (space group Im-3m).", "Magnetism: no moments survive from a start with parallel spins. The first, coarse run had moments, which died in the relaxation.", "Band gap (LAK): none, so it is a metal. The density of states at the Fermi level, averaged over about 0.1 eV, is 0.41 per eV per atom."]}, "run_times": {"this_calculation": ["VASP, LAK single point (1 atom, 6×6×6 k-mesh, spin-polarised, light settings): 18 s on 4 vCPUs (AMD EPYC).", "The learned potential PET-OMat, finite-difference Hessian to precondition DFT's relaxation, 3 runs (1 atom): 7 to 9 s each on 4 vCPUs (AMD EPYC), summing to 23 s.", "VASP, LAK relaxation, 3 runs (1 atom): from 1.9 min (18×18×18 k-mesh, 5 steps) to 5.9 min (13×13×13 k-mesh, spin-polarised, 2 steps) on 4 vCPUs (AMD EPYC), summing to 9.8 min.", "VASP, LAK single point with band energies (1 atom, 13×13×13 k-mesh, bands at 198 k-points): 53 s on 4 vCPUs (AMD EPYC).", "Together these used 46 vCPU-minutes."]}}